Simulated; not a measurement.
{"formula": "C24H34Cl2N4NiO4P2S4", "space_group": "P-1", "property": "effective masses", "method": {"name": "r²SCAN+rVV10 without spin–orbit coupling or phonons, as the bare bands' conductivity masses, averaged over each edge's carriers at 300 K", "program": "The DFT code and BoltzTraP2 26.3.1"}, "notes": ["A carrier's mass is the harmonic mean over directions.", "The distance to the next band is the least at one k-point, among the states within 0.1 eV of the edge.", "A density-of-states mass gives the effective density of states at 300 K, and can lie under the conductivity mass where a band isn't parabolic.", "Values are capped at 50 mₑ. A heavier mass is only rough, and the interpolation's noise can make it far too light.", "Coordinates of k are in the reciprocal axes of the conventional cell."], "caution": "Some of these results are doubtful; see the notes after them.", "values": {"electron_mass_mₑ": "over 50", "electron_masses_by_direction_mₑ": {"at 16° from [10−1]": "over 50", "at 10° from [101]": "over 50", "at 6° from the normal to the ac plane": "over 50"}, "electron_density_of_states_mass_mₑ": 17, "effective_density_of_conduction_states_at_300_K_per_cm3": 1.7e+21, "conduction_bottom_at": "zone-boundary point k = (0.5, 0, −0.5)", "distance_to_the_next_conduction_band_eV": 1.1, "hole_mass_mₑ": "over 50", "hole_masses_by_direction_mₑ": {"at 12° from a": "over 50", "at 20° from b": "over 50", "normal to the ab plane": "over 50"}, "hole_density_of_states_mass_mₑ": 16, "effective_density_of_valence_states_at_300_K_per_cm3": 1.6e+21, "valence_top_at": "Γ", "distance_to_the_next_valence_band_eV": 0.06}, "structure": {"cell": {"a": 7.744, "b": 10.01, "c": 11.703, "alpha": 112.99, "beta": 98.85, "gamma": 98.2}, "sites": [["N", "2i", 0.1418, 0.0213, 0.8874], ["N", "2i", 0.3658, 0.8881, 0.8213], ["H", "2i", 0.0627, 0.9986, 0.396], ["H", "2i", 0.0438, 0.3554, 0.3458], ["H", "2i", 0.1152, 0.4469, 0.9139], ["H", "2i", 0.1707, 0.5303, 0.1498], ["H", "2i", 0.1759, 0.7832, 0.4085], ["H", "2i", 0.2242, 0.0248, 0.3091], ["H", "2i", 0.1999, 0.276, 0.1693], ["H", "2i", 0.293, 0.6661, 0.1129], ["H", "2i", 0.3386, 0.8082, 0.3223], ["H", "2i", 0.3505, 0.9451, 0.4768], ["H", "2i", 0.3488, 0.4659, 0.9222], ["H", "2i", 0.3457, 0.7348, 0.5761], ["H", "2i", 0.4041, 0.5472, 0.16], ["H", "2i", 0.3787, 0.6823, 0.8204], ["H", "2i", 0.3989, 0.9534, 0.7755], ["H", "2i", 0.4302, 0.1759, 0.0848], ["H", "2i", 0.4974, 0.3433, 0.6], ["Ni", "1a", 0, 0, 0], ["C", "2i", 0.145, 0.9433, 0.3321], ["C", "2i", 0.1774, 0.3357, 0.3622], ["C", "2i", 0.242, 0.4448, 0.9683], ["C", "2i", 0.2596, 0.8645, 0.3879], ["C", "2i", 0.2388, 0.9193, 0.8846], ["C", "2i", 0.2629, 0.3542, 0.4823], ["C", "2i", 0.2661, 0.2913, 0.2636], ["C", "2i", 0.2794, 0.5532, 0.1061], ["C", "2i", 0.4333, 0.3279, 0.5054], ["C", "2i", 0.4378, 0.2652, 0.2841], ["C", "2i", 0.47, 0.7795, 0.8249], ["C", "2i", 0.4798, 0.7161, 0.5943], ["P", "2i", 0.1669, 0.1522, 0.8353], ["O", "2i", 0.028, 0.8323, 0.2126], ["O", "2i", 0.2306, 0.2974, 0.9652], ["S", "2i", 0.1723, 0.8369, 0.98], ["S", "2i", 0.3181, 0.1303, 0.7144], ["Cl", "2i", 0.1544, 0.4135, 0.6071]], "relaxed_in": "r²SCAN+rVV10", "starting_structure": "a measured one from the Crystallography Open Database"}, "ground_state": {"method": "r²SCAN+rVV10", "program": "dft", "energy_above_hull_meV_per_atom": 208, "magnetic_order": "none"}, "notes_on_the_results": {"notes": ["Electrons, whose edge lies at the zone-boundary point k = (0.5, 0, −0.5): 120 mₑ at 16° from [10−1], 480 at 10° from [101] and 3200 at 6° from the normal to the ac plane, with a harmonic mean of 280. Their density-of-states mass, with all bands and valleys, is 16.8 mₑ. At the edge's own wavevector, the next band lies 1.11 eV higher. Among the states within 0.1 eV of the edge, that vertical distance falls to about 1.10 eV.", "Holes, whose edge lies at Γ: 150 mₑ at 12° from a, 170 at 20° from b and 2400 normal to the ab plane, with a harmonic mean of 230. Their density-of-states mass, with all bands and valleys, is 15.8 mₑ. At the edge's own wavevector, the next band lies 0.09 eV lower. Among the states within 0.1 eV of the edge, that vertical distance falls to about 0.06 eV.", "The gap of these bands, 1.83 eV, is well under HSE06's with spin–orbit coupling, 3.81, so their edges may be other states than the real ones, or have other shapes.", "The remaining notes are on the crystal's structure and ground state.", "In our tests on crystals of molecules, so narrow a gap in r²SCAN+rVV10 was typically 40 to 50% narrower than HSE06's."], "on_the_method": {"known_error": "We have no test on crystals of molecules or on bands as narrow as its electrons' and holes', whose masses depend strongly on the functional, and whose real carriers often hop as small polarons."}}, "run_times": {"this_property": ["r²SCAN+rVV10 single point with band energies, 4 runs (75 atoms, 12 k-points): from 34 s (bands at 42 k-points) to 3.8 min (bands at 320 k-points) on 16 vCPUs, summing to 7.1 min.", "BoltzTraP2, band interpolation and Boltzmann transport (75 atoms, 4 bands, 42 irreducible k-points): 2 s on 4 vCPUs (AMD EPYC).", "Together these used 1.9 vCPU-hours."]}}